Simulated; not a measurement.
{"what": "The least recoil energy that knocks AlCl off a surface, as in sputtering and in the ion step of plasma atomic layer etching", "surface": "bare α-Al₂O₃(0001), then modified (O replaced by 2 Cl: 4 in the cell, or 2.9 per nm²)", "kick": "It's given to the group AlCl, led by its Al, with ligands that it shared with its neighbours, along the outward normal. All its atoms get the same velocity, whereas a real collision usually hits one. Of a recoil of the Al alone, only 43% would be the motion of the group as a whole, so its threshold could be quite different.", "series": "Other records change the material, its ending, the modifier, its coverage, the kicked atoms or the angle.", "method": "Born–Oppenheimer molecular dynamics in plane-wave PAW DFT, with r²SCAN in VASP, a cutoff of 400 eV and no dipole correction. It has Γ alone, Gaussian smearing of 0.08 eV, whose free energy it follows, and the PAW files Al, Cl and O.", "search": "The kicked atoms are given one common velocity, and the rest start still, at 0 K. Velocity Verlet moves them on VASP's forces, with no thermostat and a time step that keeps each move under about 0.1 Å. As bonds stretch, the electrons are solved again from spin-polarised starts, and a lower state is taken. A trial near the threshold then goes back to about where that state became the lower. The energy that it still gains is added to the outward motion of the kicked atoms and their ligands. A trial ends once the leading atom has turned back, or has come clear, with whatever it carries, by 2.5 Å more than the covalent radii's sum and at least 4 Å, or by 0.8 Å less once it's over the whole slab and pulled by under 0.2 eV/Å. One that does neither in 1.6 ps or 700 steps, or that nears the slab's next image, counts as not leaving. One that is clear counts as leaving if it has energy to spare. That is its kinetic energy along the normal, less the binding that remains and the numerical drift of the total energy, of which a hot molecule, or one with atoms that weren't kicked, is charged only its rise's share. The binding comes from the slab and the fragment calculated apart, each neutral and as it stands. Kicks are tried until one that takes it off and one that doesn't lie within 6%. That assumes that a stronger kick never does less, which can fail where the atom runs into others or can take them with it. Where that seemed likely, a weaker kick was tried too.", "limits": "This is one site and one direction, and counts only the first flight. What leaves is taken to be neutral, and the electrons stay in their lowest state that was found. Their total spin is free to change, which a real flight may be too quick for, and would then cost more. There are no vibrations, which would spread the threshold, and no spin–orbit coupling, which would lower it for a heavy open-shell atom. It isn't the ion energy at which sputtering begins, since an ion passes on only part of its energy, and that has to be turned outwards.", "check_against_measurements": "Three thresholds in r²SCAN were checked against electron-beam damage. A threshold's largest part is the energy to free an atom, which was checked by 24 elements' cohesive energies, without zero-point or spin–orbit terms. In r²SCAN those are a mean of 0.36 eV (6%) off, and the differences between elements 0.51 eV (25%), of which 94% have the right sign. The three thresholds meet the marks that were set beforehand, and those differences miss theirs, of 20%. Neither check has a surface of this sort, so it's unchecked.", "slab": "Al₅₆Cl₈O₈₀, over 137 Å². The slab was cut from the bulk crystal, with 4 Al–O₃–Al layers, of which the lowest is held. Its back is bare and relaxed. The modified layer is the lowest, in r²SCAN+rVV10 in our DFT code, of those that learned potentials proposed after 8,067 trial structures. A plasma leaves a layer that is less ordered, and often thicker. Its lattice is r²SCAN+rVV10's, from our DFT code. Its free atoms were relaxed in r²SCAN in VASP, to a largest force of 0.03 eV/Å.", "threshold_in_r²SCAN": {"eV": 21.9, "between_eV": [21.34, 22.56], "found": "as the middle of those two kicks, to within 2.8%", "the_Al_leaves_just_above_it_as": "AlCl, so stretched that it may come apart", "ratio_to_the_frozen_removal_energy": 1.83}, "doubts": ["Some of these results are doubtful; see the notes after them."], "the_kicked_atoms": {"about": "In r²SCAN, before the kick. Bonds are judged by distance, up to 1.25 times the covalent radii's sum, but none is counted between a compound's cations, and only one for an H on a non-metal. Bader's charges scatter by about 0.1 e between like atoms.", "kicked_mass_Da": 62.4, "depth_of_the_Al_under_the_highest_atom_Å": 2.31, "bonds_to_the_rest_Å": {"Al–O": [1.74, 1.75, 1.83], "Cl–Al": [2.54]}, "bonds_within_the_group_Å": {"Al–Cl": [2.19]}, "Bader_charges_e": {"the_kicked_Al": 2.46, "the_whole_group": 1.66, "mean_of_the_atoms_that_hold_it": {"Al": 2.44, "O": -1.66}}, "the_slab's_gap_on_these_k_points_eV": 4.47}, "frozen_removal_energy": {"about": "The energy to take the kicked atoms far away with every atom frozen, theirs and the slab's, as single points on the r²SCAN structure. The slab and the free atoms are each neutral, and each the lowest that a few starting spins led to. The other methods start from r²SCAN's electronic states, and only rVV10 has long-range dispersion. Nothing relaxes, so it's more than a desorption energy.", "eV": {"r²SCAN": 11.98, "r²SCAN+rVV10": 12.28, "PBEsol": 11.8, "RPBE": 10.28, "HSE06": 11.64}, "the_methods": "agree that it costs energy", "spread_eV": 2.0, "spread_%_of_r²SCAN's": 16.7, "moments_in_r²SCAN_μB": {"free AlCl": 0, "the slab that is left": 2.0}}, "trials_in_r²SCAN": [{"kick_eV": 17.07, "outcome": "the Al turned back", "kicked_atoms_that_tore_off_the_Al": ["Cl"], "others_that_flew_clear_and_were_taken_out": ["Cl, with 2.28 eV along the normal"], "after_fs": 71, "steps_calculated": 42, "highest_rise_of_the_group's_centre_Å": 2.4, "gained_by_changes_of_spin_state_eV": 0.03, "drift_of_the_total_energy_%_of_the_kick": 0.7}, {"kick_eV": 21.34, "outcome": "the Al turned back", "kicked_atoms_that_tore_off_the_Al": ["Cl"], "others_that_flew_clear_and_were_taken_out": ["Cl, with 4.04 eV along the normal"], "after_fs": 170, "steps_calculated": 92, "highest_rise_of_the_group's_centre_Å": 4.15, "gained_by_changes_of_spin_state_eV": 0.01, "drift_of_the_total_energy_%_of_the_kick": 0.5}, {"kick_eV": 22.56, "outcome": "AlCl leaves, and is so stretched that it may come apart", "kicked_atoms_that_tore_off_the_Al": ["Cl"], "after_fs": 102, "steps_calculated": 72, "highest_rise_of_the_group's_centre_Å": 5.28, "kinetic_energy_along_the_normal_eV": 5.56, "binding_that_remains_eV": 1.17, "spare_eV": 4.34, "gained_by_changes_of_spin_state_eV": 0.02, "drift_of_the_total_energy_%_of_the_kick": 0.3}, {"kick_eV": 23.86, "outcome": "AlCl leaves", "after_fs": 80, "steps_calculated": 58, "highest_rise_of_the_group's_centre_Å": 4.68, "kinetic_energy_along_the_normal_eV": 7.62, "binding_that_remains_eV": 0.77, "spare_eV": 6.78, "gained_by_changes_of_spin_state_eV": 0.04, "drift_of_the_total_energy_%_of_the_kick": 0.3}, {"kick_eV": 26.68, "outcome": "AlCl leaves", "after_fs": 65, "steps_calculated": 53, "highest_rise_of_the_group's_centre_Å": 4.4, "kinetic_energy_along_the_normal_eV": 11.22, "binding_that_remains_eV": 0.49, "spare_eV": 10.64, "gained_by_changes_of_spin_state_eV": 0.07, "drift_of_the_total_energy_%_of_the_kick": 0.3}], "the_slowest_flight_that_left": {"about": "In r²SCAN, after the kick of 22.56 eV. The rise, the kinetic energy and the pull are along the normal, for the centre of mass of the kicked atoms with any ligands that hung on them, less any that have broken away. Their moment is that within the PAW spheres, which hold only part of it.", "columns": ["fs", "rise_Å", "kinetic_energy_eV", "the_cell's_potential_energy_eV", "pull_back_eV_per_Å", "moment_μB"], "rows": [[6.5, 0.53, 20.52, 1.98, 6.87, 0.0], [13.23, 1.04, 16.46, 5.37, 8.44, 0.0], [20.39, 1.52, 12.56, 8.44, 7.72, 0.0], [29.53, 2.05, 9.2, 11.37, 4.16, 0.36], [39.61, 2.56, 7.67, 12.95, 2.45, 0.56], [50.59, 3.07, 6.65, 13.8, 1.33, 0.51], [60.58, 3.52, 6.22, 14.19, 0.57, 0.42], [72.69, 4.04, 5.96, 14.52, 0.41, 0.41], [85.25, 4.58, 5.76, 14.74, 0.34, 0.37], [96.45, 5.05, 5.62, 14.83, 0.24, 0.34]], "hardest_pull_eV_per_Å": 8.44, "at_a_rise_of_Å": 1.04, "as_AlCl_comes_clear": {"angle_from_the_normal_deg": 12, "kinetic_energy_of_its_sideways_motion_eV": 0.23, "kinetic_energy_of_its_rotation_and_vibration_eV": 0.08, "kinetic_energy_of_the_slab_eV": 1.87, "largest_move_of_an_atom_of_the_slab_Å": 0.74}}, "tests_of_the_method": {"The frozen removal energy in r²SCAN on a shifted 2×2 mesh": {"eV": 11.98, "difference_eV": 0.0, "difference_%": 0.0}}, "structure": {"about": "In Å, with atoms counted from 0.", "cell": [[12.576, 0.0, 0.0], [-6.288, 10.891, 0.0], [0.0, 0.0, 23.5]], "symbols": ["Al", "Al", "Al", "Al", "Al", "Al", "Al", "O", "O", "O", "O", "O", "O", "O", "O", "O", "O", "O", "O", "O", "O", "O", "O", "O", "O", "O", "O", "O", "Al", "Al", "Al", "Al", "Al", "Al", "Al", "Al", "Al", "Al", "Al", "Al", "Al", "Al", "O", "O", "O", "O", "O", "O", "O", "O", "O", "O", "O", "O", "O", "O", "O", "O", "O", "O", "O", "O", "O", "Al", "Al", "Al", "Al", "Al", "Al", "Al", "Al", "Al", "Al", "Al", "Al", "Al", "Al", "O", "O", "O", "O", "O", "O", "O", "O", "O", "O", "O", "O", "O", "O", "O", "O", "O", "O", "O", "O", "O", "Al", "Al", "Al", "Al", "Al", "Al", "Al", "Al", "Al", "Al", "Al", "Al", "Al", "Al", "O", "O", "O", "O", "O", "O", "O", "O", "O", "O", "O", "O", "O", "O", "O", "Al", "Al", "Al", "Al", "Al", "Al", "Al", "O", "O", "Cl", "Cl", "Cl", "Cl", "Cl", "Cl", "Cl", "Cl"], "positions": [[0.001, 0.0, 2.0], [-0.897, 4.668, 2.0], [-1.796, 9.335, 2.0], [3.594, 3.112, 2.0], [2.696, 7.78, 2.0], [8.085, 1.556, 2.0], [7.187, 6.224, 2.0], [-3.37, 9.925, 2.137], [2.019, 3.702, 2.137], [1.121, 8.369, 2.137], [6.511, 2.146, 2.137], [5.612, 6.814, 2.137], [11.002, 0.59, 2.137], [-2.472, 5.258, 2.137], [3.871, 1.453, 2.137], [2.972, 6.121, 2.137], [2.074, 10.788, 2.137], [7.464, 4.565, 2.137], [6.565, 9.233, 2.137], [-0.621, 3.009, 2.137], [-1.519, 7.677, 2.137], [1.299, 1.069, 2.137], [0.401, 5.737, 2.137], [-0.498, 10.404, 2.137], [4.892, 4.181, 2.137], [3.994, 8.848, 2.137], [9.383, 2.625, 2.137], [-4.091, 7.293, 2.137], [0.899, 2.594, 3.002], [0.001, 7.261, 3.002], [5.39, 1.038, 3.002], [4.492, 5.705, 3.002], [3.594, 10.373, 3.002], [8.984, 4.149, 3.002], [-4.49, 8.817, 3.002], [2.691, 0.514, 3.27], [1.796, 5.19, 3.27], [0.902, 9.853, 3.269], [6.293, 3.629, 3.276], [5.388, 8.302, 3.271], [10.782, 2.074, 3.274], [-2.696, 6.742, 3.272], [0.626, 4.049, 4.275], [-0.296, 8.706, 4.283], [5.115, 2.496, 4.284], [4.217, 7.151, 4.283], [9.599, 0.933, 4.274], [8.686, 5.591, 4.288], [-4.777, 10.265, 4.262], [-0.211, 1.623, 4.279], [-1.129, 6.307, 4.271], [4.289, 0.061, 4.276], [3.391, 4.723, 4.292], [2.468, 9.409, 4.28], [7.874, 3.18, 4.304], [6.963, 7.839, 4.276], [2.298, 2.123, 4.281], [1.404, 6.787, 4.275], [6.798, 0.542, 4.293], [5.887, 5.218, 4.299], [4.996, 9.903, 4.276], [10.376, 3.666, 4.285], [-3.09, 8.331, 4.277], [0.017, 0.005, 5.176], [-0.914, 4.685, 5.132], [-1.808, 9.325, 5.139], [3.602, 3.099, 5.129], [2.693, 7.79, 5.16], [8.107, 1.553, 5.168], [7.189, 6.229, 5.139], [0.91, 2.577, 5.598], [-0.038, 7.288, 5.615], [5.39, 0.987, 5.603], [4.509, 5.704, 5.623], [3.626, 10.379, 5.596], [8.978, 4.145, 5.651], [-4.503, 8.822, 5.596], [-0.591, 3.26, 6.422], [-1.502, 7.911, 6.575], [3.861, 1.655, 6.412], [2.984, 6.315, 6.443], [8.442, 0.136, 6.514], [7.39, 4.777, 6.516], [6.546, 9.445, 6.434], [1.12, 0.959, 6.449], [0.163, 5.632, 6.389], [-0.665, 10.217, 6.477], [4.696, 4.118, 6.595], [3.776, 8.734, 6.42], [9.206, 2.46, 6.507], [8.315, 7.208, 6.452], [-3.216, 9.849, 6.412], [2.241, 3.636, 6.5], [1.274, 8.233, 6.489], [6.703, 1.995, 6.419], [5.802, 6.683, 6.528], [11.173, 0.504, 6.475], [-2.299, 5.169, 6.457], [2.637, 0.536, 7.528], [1.686, 5.22, 7.182], [1.013, 9.899, 7.336], [6.298, 3.484, 7.38], [5.34, 8.35, 7.325], [10.884, 2.134, 7.356], [-2.604, 6.73, 7.636], [-0.021, 0.021, 7.792], [-1.004, 4.607, 7.711], [-1.979, 9.395, 7.652], [3.652, 2.95, 7.678], [2.667, 7.657, 7.789], [8.001, 1.55, 7.799], [7.311, 6.301, 7.65], [1.716, 6.386, 8.568], [5.137, 9.783, 8.574], [-2.138, 3.497, 8.518], [-2.929, 8.268, 8.654], [-4.774, 10.42, 8.6], [0.577, 4.256, 8.678], [5.134, 2.674, 8.576], [4.246, 7.53, 8.64], [8.69, 5.761, 8.598], [-2.158, 10.894, 8.558], [2.147, 9.176, 8.608], [7.666, 3.137, 8.565], [6.769, 7.744, 8.625], [-0.384, 1.593, 8.534], [-1.179, 6.126, 8.657], [0.859, 2.561, 9.302], [0.334, 5.913, 9.541], [5.379, 1.034, 9.278], [5.478, 7.443, 9.918], [3.605, 9.713, 9.389], [8.965, 4.141, 9.276], [-4.473, 8.837, 9.244], [0.552, 11.261, 8.507], [2.413, 2.102, 8.585], [-5.204, 8.451, 11.268], [5.739, 5.352, 10.216], [5.427, 0.989, 11.373], [4.078, 8.674, 11.316], [9.469, 0.957, 9.685], [9.084, 4.15, 11.373], [0.421, 6.38, 11.557], [0.861, 2.578, 11.397]], "held_atoms": [0, 1, 2, 3, 4, 5, 6, 7, 8, 9, 10, 11, 12, 13, 14, 15, 16, 17, 18, 19, 20, 21, 22, 23, 24, 25, 26, 27, 28, 29, 30, 31, 32, 33, 34], "kicked_atoms": [133, 136], "direction_of_the_kick": [0, 0, 1], "moves_of_over_0.2_Å_by_the_end_of_the_trial_at_22.56_eV": {"O 90": [0.04, 0.05, 0.23], "Al 102": [-0.11, -0.07, 0.19], "Al 111": [0.07, 0.31, 0.36], "O 113": [-0.21, -0.01, -0.05], "O 115": [0.47, -0.12, 0.29], "O 116": [-0.1, 0.37, 0.09], "O 119": [-0.27, -0.15, 0.04], "O 124": [-0.41, -0.1, 0.29], "Al 130": [-0.43, -0.55, -0.02], "Al 133": [0.42, 0.18, 4.32], "Cl 136": [0.7, 0.34, 6.02], "Cl 137": [-0.37, -0.42, 0.48], "Cl 139": [0.27, -0.06, 0.0]}}, "notes_on_the_results": {"doubts": ["A kick of 17.07 eV already tears Cl off the Al, which stays. So the kick that the Al needs doesn't show how strongly it's held."]}, "run_times": ["r²SCAN relaxation in VASP (144 atoms): 820 s on 32 vCPUs (AMD EPYC).", "single point in VASP (r²SCAN), 7 runs (142 to 144 atoms): 82 to 3,610 s each on 32 vCPUs (AMD EPYC, Intel Xeon).", "single points of a free atom or molecule in VASP, in several spin states (r²SCAN), 4 runs (2 atoms): 38 to 60 s each on 16 vCPUs (AMD EPYC, Intel Xeon).", "a leg of a r²SCAN trajectory in VASP, 15 runs (144 atoms): 1,452 to 6,268 s each on 32 vCPUs (AMD EPYC, Intel Xeon).", "single points in VASP (r²SCAN, r²SCAN+rVV10, PBEsol, RPBE), 2 runs (142 to 144 atoms): 243 to 500 s each on 32 vCPUs (AMD EPYC, Intel Xeon).", "single points of a free atom or molecule in VASP, in several spin states (r²SCAN, r²SCAN+rVV10, PBEsol, RPBE) (2 atoms): 49 s on 16 vCPUs (AMD EPYC).", "r²SCAN single point in VASP, with Bader's charges by critic2 (144 atoms): 103 s on 32 vCPUs (AMD EPYC).", "single points in VASP (r²SCAN, HSE06), 2 runs (142 to 144 atoms): 737 to 1,337 s each on 32 vCPUs (AMD EPYC, Intel Xeon).", "single points of a free atom or molecule in VASP, in several spin states (r²SCAN, HSE06) (2 atoms): 57 s on 16 vCPUs (AMD EPYC)."]}